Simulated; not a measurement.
{"formula": "CuAu3", "space_group": "Pm-3m", "property": "surface energy and work function", "of": {"face": "(1 0 0)", "termination": "half a plane of Au, with CuAu at 2.00 Å beneath it as cut"}, "method": {"name": "r²SCAN on a slab", "program": "dft", "known_error": "In our r²SCAN tests, work functions were 0.2 eV too low on average and up to 0.7 (37 faces of 16 crystals), and five elements' mean surface energies within 21% of measurement; compounds' are untested."}, "notes": ["The surface stress is rough: in our test on one face of a metal, it went from 0.8 to 1.9 N/m with the mesh and the thickness.", "The cut leaves half of one plane on each side, and a face that ends in a whole plane can have very different values.", "The cut breaks 37.3 Au–Au (2.84 Å) and 24.9 Cu–Au (2.84 Å) bonds per nm², for the two new faces together.", "The slab is bare and stoichiometric. A learned potential (PET-OMat) chose its cut and starting positions, from which r²SCAN relaxed it. A reconstruction may have been missed, and no other thickness was tried.", "The values leave out spin–orbit coupling.", "The remaining notes are on the crystal's structure and ground state.", "A real form can lie above another if it is made at high pressure or temperature. DFT can also misrank two forms, as r²SCAN puts rutile above anatase, and hcp Co above bcc."], "caution": "The crystal's structure or ground state is in some doubt; see the notes after the results.", "structure": {"cell": {"a": 4.01}, "sites": [["Cu", "1a", 0, 0, 0], ["Au", "3c", 0, 0.5, 0.5]], "relaxed_in": "r²SCAN", "starting_structure": "a measured one from the Crystallography Open Database", "slab": {"atoms": 32, "thickness_A": 16.0, "surface_cell": {"a": 5.67, "b": 5.67, "gamma": 90.0}}}, "values": {"surface_energy_J_per_m2": 1.21, "work_function_eV": 4.93, "tensile_surface_stress_averaged_over_directions_N_per_m": 1.9, "outer_atoms_move_out_from_slab_middle_A": {"Au": -0.31}}, "ground_state": {"method": "r²SCAN", "program": "dft", "energy_above_hull_meV_per_atom": 13, "magnetic_order": "none"}, "notes_on_the_results": {"notes": ["Another cut of this face gives 1.18 J/m², as the mean of its two sides.", "The remaining notes are on the crystal's structure and ground state.", "Another structure of this formula, one from Alexandria in space group P4/mmm, lies 10 meV per atom below the crystal."]}, "run_times": {"this_property": ["The learned potential PET-OMat, screening and relaxations of candidate slabs, 3 runs (at most 112 atoms): from 23 s (1 face) to 93 s (8 faces) on 16 vCPUs, summing to 2.6 min.", "r²SCAN relaxation in a fixed cell, 6 runs (cell with vacuum): from 46 s (28 atoms, 49 k-points, 4 steps) to 12 min (48 atoms, 35 k-points, 4 steps) on 16 vCPUs, summing to 25 min.", "r²SCAN single point, 5 runs (cell with vacuum): from 30 s (28 atoms, 100 k-points) to 4.7 min (48 atoms, 70 k-points) on 16 vCPUs, summing to 12 min.", "r²SCAN single point, 6 runs: from 11 s (4 atoms, 3,332 k-points) to 86 s (4 atoms, 3,220 k-points) on 4 vCPUs, summing to 4.5 min.", "Together these used 11 vCPU-hours.", "These runs were for 6 cuts of its faces together."]}}